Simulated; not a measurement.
{"formula": "SnO2", "space_group": "Pa-3", "property": "point defect", "of": {"defect": "O vacancy"}, "method": {"name": "r²SCAN supercell at one k-point, searched from several starting structures in PBEsol, corrected for its size, and set against HSE06's band edges", "program": "VASP 6.6.1, with our DFT code for the band edges and the permittivity, and pydefect 0.10.1 for the correction", "known_error": "Seven anion vacancies' levels were 0.6 eV from measured ones on average; formation energies were 0.5 eV off for Schottky and Frenkel pairs, nearly all in halides, and a like calculation of neutral oxygen vacancies was 0.8 eV off."}, "notes": ["Charges from +2 to 0 were calculated, in a supercell of 96 atoms whose images lie 10.2 Å apart. There, at one mean-value k-point, away from Γ, VASP relaxed six defect structures with PBEsol, and then, with r²SCAN, the best at each charge that the defect held. A relaxation stops, often at its first step in the second functional, once it is predicted to gain under 4 meV more in the first or 8 meV in the second, and that gain is counted. One that runs out of steps may have up to 50 meV left. The size correction (after Kumagai and Oba) uses a static permittivity of 21.", "The remaining notes are on the crystal's structure and ground state.", "The gap of an oxide of Zn, Cd, In or tetravalent Sn in r²SCAN is often half the real one."], "caution": "Some of these results are doubtful; see the notes after them.", "structure": {"cell": {"a": 5.101}, "sites": [["Sn", "4a", 0, 0, 0], ["O", "8c", 0.3397, 0.3397, 0.3397]], "relaxed_in": "r²SCAN", "starting_structure": "a calculated one from the Materials Project"}, "values": {"host_band_gap_eV": 2.57, "stable_charges": [2, 1, 0], "further_charges_may_be_stable": true, "transition_levels": [{"charges": "+2/+1", "above_valence_band_eV": 2.54, "below_conduction_band_eV": 0.02, "kind": "shallow donor"}, {"charges": "+1/0", "above_valence_band_eV": 2.56, "below_conduction_band_eV": 0.01, "kind": "shallow donor"}], "formation_energy_with_fermi_level_at_valence_band_top_eV": {"+2": -3.91, "+1": -1.36, "0": 1.2}, "formation_energy_with_fermi_level_in_mid_gap_eV": -1.34, "growth_for_these_energies": {"favours_the_defect": "most", "chemical_potentials_from_elements_at_0_K_eV": {"O": -2.49}, "in_equilibrium_with": ["solid Sn₃O₄ (structure by analogy)"]}, "opposite_growth": {"chemical_potentials_from_elements_at_0_K_eV": {"O": -1.1}, "in_equilibrium_with": ["O₂ gas at 1000 K and 1 bar"], "adds_to_formation_energy_eV": 1.39}}, "ground_state": {"method": "r²SCAN", "program": "our DFT code", "energy_above_hull_meV_per_atom": 99, "magnetic_order": "none"}, "notes_on_the_results": {"notes": ["Aligned by the mean electrostatic potential, HSE06's valence-band top lies 0.85 eV below r²SCAN's, and its conduction-band bottom 0.09 eV above r²SCAN's, whose gap is 1.62 eV with the supercell's settings. These values leave out spin–orbit coupling, which hardly changes the ground state's gap. Unless it is said below, a deep level stays put while those edges move, so its depth changes by that edge's shift.", "The level (+2/+1) is shallow: no deeper state of its electron was found by a search that began in PBEsol, and a hydrogen-like model with a calculated band mass of 0.18 free-electron masses binds it by roughly 0.023 eV. The level (+1/0) is shallow: no deeper state of its electron was found by a search that began in PBEsol, and a hydrogen-like model with a calculated band mass of 0.18 free-electron masses binds it by under 0.01 eV.", "At a charge of +2, its 3 nearest Sn (at first 2.08 Å away) move about 0.2 Å outwards.", "No run was made at a negative charge, since the search stops where PBEsol shows no level of the defect's own for more electrons, so such a state isn't ruled out.", "O₂ is taken as no richer than at 1000 K and 1 bar, and all else is at 0 K. With the Fermi level less than 1.96 eV above the valence-band top its energy is below zero, so it would form until it had pushed the Fermi level back.", "HSE06 often makes so wide a gap too narrow, by a few tenths of an eV or, in the widest, by over 2 eV, so levels may lie further from one edge or both than is given, and one just inside the true gap may be missed. The edges' error also passes into the formation energies of charged states, and of those with a shallow or localised carrier.", "The remaining notes are on the crystal's structure and ground state.", "The crystal lies 99 meV per atom above another structure of this formula, one from the Materials Project in space group P4_2/mnm."]}, "run_times": {"this_property": ["Our DFT code, r²SCAN single point (12 atoms, 5×5×5 k-mesh): 7 s on 4 vCPUs (Intel Xeon).", "Our DFT code, HSE06 single point with band energies (12 atoms, 5×5×5 k-mesh, bands at 1 k-point): 22 s on 16 vCPUs (Intel Xeon).", "Our DFT code, r²SCAN single point with band energies (12 atoms, 128 k-points, bands at 4 k-points): 6 s on 4 vCPUs (Intel Xeon).", "Our DFT code, r²SCAN DFPT Γ-point phonons, permittivity and Born charges with their ground state (12 atoms, 108 k-points, further k-points of its own for the field's response): 27 s on 16 vCPUs (AMD EPYC).", "pydefect, finite-size charge corrections, 4 runs: 2 to 3 s each on 4 vCPUs (Intel Xeon), summing to 9 s.", "Its runs, timed or not, include those on the perfect crystal, and any on an element, but not those behind its hull of competing phases."]}}